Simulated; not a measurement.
{"subject": "A step of wet etching: the Ge–Ge bond of Ge(GeH₃)₃–GeH₃, attacked in water by F⁻, with 3 further water molecules", "context": "The cluster is a free molecule that stands for one site of germanium, with no lattice to hold it. The etchant is met in ammonium fluoride and buffered HF. Clusters and etchants are crossed systematically, so this needn't be a workable etch, and one step's rate isn't a film's etch rate.", "cluster_smiles": "[GeH3][Ge:1]([GeH3])([GeH3])[GeH3:2]", "etchant_smiles": "[F-:3]", "numbered_atoms": "1 is the centre, 2 leaves it, and 3 or an atom like it attacks. Protons on N, O, S and halogens are free to move, so the names are of the starting forms.", "total_charge": -1, "method": {"search": "A learned potential (OrbMol-v2), with a correction for the solvent that we fitted to DFT, searched at random for the complexes, intermediates and saddles, with protons passing directly or by way of the other molecules. It kept only paths on which the named etchant breaks the named bond, though a water may bind the centre too, and which leave the cluster's other bonds whole. So an attack by another of the molecules, on another bond or on a capping group may be faster. Most of that search ran on a quicker network that we taught to copy the potential, which then refined the lowest. All structures are closed shells, so no path by way of radicals, or of the solid's own electrons and holes, was searched.", "structures_and_vibrations": "B3LYP-D4 in PySCF, in a C-PCM continuum of water with SMD's radii (but at least 2 Å for metals), then converged the lowest candidates, followed each saddle downhill to both its ends by relaxations in short steps, and gave the vibrations, by differences of its forces. Its basis is def2-SVP on H to F, and def2-TZVP on heavier atoms without the main groups' f functions, with diffuse functions on N, chalcogens and halogens. Every structure, vibration and energy here is from DFT or beyond. ", "energies": "Final energies are single points by PySCF, in the def2-TZVPD basis with density fitting, in SMD's continuum of water at 25 °C, with SMD18's radii for Br and I and at least 2 Å for each metal. Elements past Kr have def2's scalar-relativistic core potentials, and there is no other relativity, no spin–orbit coupling and no counterpoise correction. The second continuum is C-PCM, with 1.2 times the van der Waals radii (1.32 Å for H, and at least 2.4 Å for metals) and no surface tensions. The values in a vacuum are on the same structures. There most ions with two or more negative charges don't bind their last electrons, which only the basis holds in.", "charges_and_bond_orders": "Charges, Wiberg's bond orders (both in intrinsic atomic orbitals) and frontier levels are ωB97M-V's in SMD. Atoms are numbered by their lines in that point's own structure, and angles are in degrees.", "free_energies": "A free energy adds to each method's energy the zero-point and thermal terms of a rigid rotor and harmonic oscillator, with Grimme's free-rotor entropy for soft modes, at 1 mol/L. Each state is the lowest arrangement that was found for it, with no symmetry number or entropy of conformers, so values are for one bond. Changes of conformer and of hydrogen bonds, the moves of protons away from an intermediate's centre or within the reactants' and products' complexes, and a metal's uptake of water are all taken to be fast.", "barriers_and_rates": "The barrier is the largest rise in free energy along the path, from the separate reactants, their complex, or any intermediate that is reached before that rise's top. B3LYP-D4, with estimated thermal terms, judges which minima off the path are so reached. But where such a minimum seemed deep enough to raise the barrier, and its way in lay within about 30 kJ/mol of that top, ωB97M-V at 25 °C settles it for all methods. Every method's barrier is along the path that is lowest by ωB97M-V, which needn't be its own lowest. Rates are Eyring's, with no tunnelling or recrossing. The continuum is that of pure water at 25 °C at every temperature, which is a rough stand-in for a hot or concentrated bath, and its own entropy is counted in the energy. Bringing molecules together costs a gas's entropy here, so a barrier from the separate reactants probably grows too fast with temperature, by roughly 15 kJ/mol in 100 K, and these rates give no reliable activation energy."}, "known_errors": "These calculations missed their check against measurements, in every method. On 31 measured rates of molecules in water, ωB97M-V's barriers are 13 kJ/mol (17%) off on average, which is over a hundredfold in rate. It orders 49 of 53 clearly different pairs of molecules' rates rightly, but its differences are about as far off as the measured ones are large. Against 19 etch rates of Si, Ge and their compounds, each taken as one site's barrier, it's 27 kJ/mol (30%) off, and orders only 16 of 21 clear pairs rightly, so it doesn't predict selectivities. Its 22 activation energies are 30 kJ/mol (51%) too low on average. No molecule tested an oxidation, fluoride's attack on Si, or any bond of Si or Ge but Si–O, and nothing tested HfO₂, ZrO₂, a low-k film or any III–V compound but AlN. For bonds of Ge, ωB97M-V rightly makes SiGe slower than Si in TMAH, but with a barrier 40 kJ/mol (46%) too high. That of Ge in H₂O₂ is 57 (83%) too high, which wrongly makes it slower than Si there, though it really etches far faster. In our own tests, three new searches in place of the one, with an earlier and less thorough way of following them up, moved 102 barriers by 4 kJ/mol (6%) on average, 13 of them by over 10, and by at most 26. Converging and vibrating the structures again in a triple-zeta basis on every atom moved 21 smaller cases' barriers by 1.2 kJ/mol (1.4%) on average, and by at most 4. The forces leave out the grid's response. Adding it, on a finer grid, moved 34 structures' free energies by 0.3 kJ/mol on average (0.4% of a typical barrier), and by at most 3.", "separate_reactants": {"about": "The zero of every level is the cluster alone at 1 mol/L, and the etchant together with its waters at 1 mol/L, each in the continuum.", "cluster": {"centre": "Ge2", "centre's_charge": -0.1, "centre's_neighbours": [{"atoms": "Ge2–Ge5", "group": "GeH₃, which leaves", "length_ang": 2.438, "bond_order": 0.98, "charge": 0.29}, {"atoms": "Ge2–Ge1", "group": "GeH₃", "length_ang": 2.438, "bond_order": 0.98, "charge": 0.29, "angle_from_the_leaving_atom": 110}, {"atoms": "Ge2–Ge3", "group": "GeH₃", "length_ang": 2.438, "bond_order": 0.98, "charge": 0.29, "angle_from_the_leaving_atom": 110}, {"atoms": "Ge2–Ge4", "group": "GeH₃", "length_ang": 2.438, "bond_order": 0.98, "charge": 0.29, "angle_from_the_leaving_atom": 109}], "highest_filled_eV": -9.221, "lowest_empty_eV": 1.117}, "etchant_with_its_waters": {"molecules": "F⁻ + 3 H₂O", "highest_filled_eV": -11.043, "imaginary_modes_counted_as_real_per_cm": ["44i"]}}, "mechanism": "direct: no adduct of the new group was found to lie on the path", "lowest_path_found": [{"point": "the reactants' complex", "molecules": "Ge₅H₁₂ + F⁻ + 3 H₂O", "free_energy_at_25_C_kJ_per_mol": {"ωB97M-V": 33.3, "PBE0-D3(BJ)": 33.1, "r²SCAN-D4": 33.0, "LC-ωPBE-D3(BJ)": 33.6, "ωB97M-V in C-PCM": 50.0}, "energy_without_thermal_terms_by_ωB97M-V_kJ_per_mol": -27.2, "centre": "Ge2", "centre's_charge": -0.1, "centre's_neighbours": [{"atoms": "Ge2–Ge5", "group": "GeH₃, which leaves", "length_ang": 2.439, "bond_order": 0.98, "charge": 0.28}, {"atoms": "Ge2–Ge1", "group": "GeH₃", "length_ang": 2.439, "bond_order": 0.98, "charge": 0.29, "angle_from_the_leaving_atom": 109}, {"atoms": "Ge2–Ge3", "group": "GeH₃", "length_ang": 2.441, "bond_order": 0.98, "charge": 0.29, "angle_from_the_leaving_atom": 108}, {"atoms": "Ge2–Ge4", "group": "GeH₃", "length_ang": 2.438, "bond_order": 0.98, "charge": 0.28, "angle_from_the_leaving_atom": 113}]}, {"point": "saddle 1", "what": "Between the two ends of its descents, Ge2–F6 forms and Ge2–Ge5 breaks.", "unstable_mode_per_cm": "135i", "that_mode_mostly_changes": ["Ge2–Ge5"], "free_energy_at_25_C_kJ_per_mol": {"ωB97M-V": 143.9, "PBE0-D3(BJ)": 156.1, "r²SCAN-D4": 149.8, "LC-ωPBE-D3(BJ)": 168.8, "ωB97M-V in C-PCM": 139.6}, "energy_without_thermal_terms_by_ωB97M-V_kJ_per_mol": 82.7, "note": "By ωB97M-V, with the thermal terms, it lies under a neighbouring minimum, and so is no barrier from that side.", "centre": "Ge2", "centre's_charge": 0.45, "centre's_neighbours": [{"atoms": "Ge2–Ge5", "group": "GeH₃, which leaves", "length_ang": 3.578, "bond_order": 0.06, "charge": -0.39}, {"atoms": "Ge2–Ge1", "group": "GeH₃", "length_ang": 2.446, "bond_order": 0.96, "charge": 0.28, "angle_from_the_leaving_atom": 75}, {"atoms": "Ge2–Ge3", "group": "GeH₃", "length_ang": 2.453, "bond_order": 0.96, "charge": 0.28, "angle_from_the_leaving_atom": 92}, {"atoms": "Ge2–Ge4", "group": "GeH₃", "length_ang": 2.446, "bond_order": 0.96, "charge": 0.28, "angle_from_the_leaving_atom": 76}, {"atoms": "Ge2–F6", "group": "F", "length_ang": 1.875, "bond_order": 0.52, "charge": -0.6, "hydrogen_bonds_accepted": 1, "angle_from_the_leaving_atom": 168}]}, {"point": "intermediate 1", "what": "an intermediate with the bond broken and a new group on the centre", "molecules": "Ge₄H₉F + GeH₃⁻ + 3 H₂O", "free_energy_at_25_C_kJ_per_mol": {"ωB97M-V": 144.0, "PBE0-D3(BJ)": 154.2, "r²SCAN-D4": 146.9, "LC-ωPBE-D3(BJ)": 170.2, "ωB97M-V in C-PCM": 140.5}, "energy_without_thermal_terms_by_ωB97M-V_kJ_per_mol": 81.7, "centre": "Ge2", "centre's_charge": 0.41, "centre's_neighbours": [{"atoms": "Ge2–Ge5", "group": "GeH₃, which leaves", "length_ang": 3.678, "bond_order": 0.07, "charge": -0.33}, {"atoms": "Ge2–Ge1", "group": "GeH₃", "length_ang": 2.448, "bond_order": 0.96, "charge": 0.28, "angle_from_the_leaving_atom": 77}, {"atoms": "Ge2–Ge3", "group": "GeH₃", "length_ang": 2.447, "bond_order": 0.96, "charge": 0.29, "angle_from_the_leaving_atom": 93}, {"atoms": "Ge2–Ge4", "group": "GeH₃", "length_ang": 2.446, "bond_order": 0.96, "charge": 0.28, "angle_from_the_leaving_atom": 78}, {"atoms": "Ge2–F6", "group": "F", "length_ang": 1.909, "bond_order": 0.47, "charge": -0.62, "hydrogen_bonds_accepted": 1, "angle_from_the_leaving_atom": 168}]}, {"point": "saddle 2", "what": "Between the two ends of its descents, Ge2–O9 forms and H26 moves from O9 to Ge5.", "unstable_mode_per_cm": "1419i", "that_mode_mostly_changes": ["O9–H26", "Ge5–H26"], "free_energy_at_25_C_kJ_per_mol": {"ωB97M-V": 169.9, "PBE0-D3(BJ)": 178.3, "r²SCAN-D4": 160.7, "LC-ωPBE-D3(BJ)": 185.8, "ωB97M-V in C-PCM": 164.6}, "energy_without_thermal_terms_by_ωB97M-V_kJ_per_mol": 122.1, "centre": "Ge2", "centre's_charge": 0.46, "centre's_neighbours": [{"atoms": "Ge2–Ge5", "group": "GeH₃, which leaves", "length_ang": 4.289, "bond_order": 0, "charge": -0.11}, {"atoms": "Ge2–Ge1", "group": "GeH₃", "length_ang": 2.438, "bond_order": 0.96, "charge": 0.28, "angle_from_the_leaving_atom": 73}, {"atoms": "Ge2–Ge3", "group": "GeH₃", "length_ang": 2.438, "bond_order": 0.96, "charge": 0.28, "angle_from_the_leaving_atom": 68}, {"atoms": "Ge2–Ge4", "group": "GeH₃", "length_ang": 2.438, "bond_order": 0.97, "charge": 0.28, "angle_from_the_leaving_atom": 132}, {"atoms": "Ge2–F6", "group": "F", "length_ang": 2.043, "bond_order": 0.33, "charge": -0.67, "hydrogen_bonds_accepted": 1, "angle_from_the_leaving_atom": 136}, {"atoms": "Ge2–O9", "group": "OH₂", "length_ang": 2.172, "bond_order": 0.35, "charge": -0.77, "hydrogen_bonds_accepted": 1, "angle_from_the_leaving_atom": 44}], "other_changing_bonds": [{"atoms": "Ge5–H26", "length_ang": 1.83, "bond_order": 0.57}, {"atoms": "O9–H26", "length_ang": 1.273, "bond_order": 0.36}]}, {"point": "the products' complex", "molecules": "Ge₄H₁₀OF⁻ + GeH₄ + 2 H₂O", "free_energy_at_25_C_kJ_per_mol": {"ωB97M-V": 82.6, "PBE0-D3(BJ)": 105.5, "r²SCAN-D4": 89.8, "LC-ωPBE-D3(BJ)": 91.5, "ωB97M-V in C-PCM": 82.4}, "energy_without_thermal_terms_by_ωB97M-V_kJ_per_mol": 32.0, "centre": "Ge2", "centre's_charge": 0.47, "centre's_neighbours": [{"atoms": "Ge2–Ge5", "group": "GeH₄, which leaves", "length_ang": 4.601, "bond_order": 0, "charge": 0.38}, {"atoms": "Ge2–Ge1", "group": "GeH₃", "length_ang": 2.431, "bond_order": 0.97, "charge": 0.27}, {"atoms": "Ge2–Ge3", "group": "GeH₃", "length_ang": 2.432, "bond_order": 0.96, "charge": 0.27}, {"atoms": "Ge2–Ge4", "group": "GeH₃", "length_ang": 2.436, "bond_order": 0.96, "charge": 0.26}, {"atoms": "Ge2–F6", "group": "F", "length_ang": 2.404, "bond_order": 0.15, "charge": -0.74, "hydrogen_bonds_accepted": 1}, {"atoms": "Ge2–O9", "group": "OH", "length_ang": 1.928, "bond_order": 0.58, "charge": -0.88, "hydrogen_bonds_accepted": 1}], "imaginary_modes_counted_as_real_per_cm": ["41i"]}], "barrier": {"at_25_C_kJ_per_mol": {"ωB97M-V": 169.9, "PBE0-D3(BJ)": 178.3, "r²SCAN-D4": 160.7, "LC-ωPBE-D3(BJ)": 185.8, "ωB97M-V in C-PCM": 164.6}, "range_over_the_methods_kJ_per_mol": 25.1, "that_range_as_percent_of_ωB97M-V's_barrier": 15, "by_ωB97M-V_it_runs": "from the separate reactants to saddle 2", "its_parts_by_ωB97M-V_kJ_per_mol": {"energy_in_a_vacuum": 39.9, "the_continuum": 82.2, "zero_point_energy": -9.7, "thermal_enthalpy": -0.2, "minus_T_times_entropy": 57.6}, "the_same_rise_by_the_structures'_B3LYP-D4_kJ_per_mol": 176.6}, "rates": [{"celsius": 25, "barrier_by_ωB97M-V_kJ_per_mol": 169.9, "log10_of_the_rate_per_second_with_1_mol_per_L_of_etchant": {"ωB97M-V": -17.0, "PBE0-D3(BJ)": -18.4, "r²SCAN-D4": -15.4, "LC-ωPBE-D3(BJ)": -19.8, "ωB97M-V in C-PCM": -16.0}, "log10_of_the_dilute_rate_constant_from_the_separate_reactants_by_ωB97M-V_L_per_mol_s": -17.0}, {"celsius": 80, "barrier_by_ωB97M-V_kJ_per_mol": 180.0, "log10_of_the_rate_per_second_with_1_mol_per_L_of_etchant": {"ωB97M-V": -13.8, "PBE0-D3(BJ)": -15.0, "r²SCAN-D4": -12.4, "LC-ωPBE-D3(BJ)": -16.1, "ωB97M-V in C-PCM": -13.0}}], "net_reaction": {"about": "That bond's reaction with the neutral reagent, between separate molecules in the continuum with no explicit water, each at 1 mol/L but for water, which is pure. Against eight measured equilibria, ωB97M-V's net reactions are 28 kJ/mol (109%) too favourable for the four in which HF replaces a borate's OH, and 6 (47%) off on average for the rest. Against the NBS tables (Wagman et al., J. Phys. Chem. Ref. Data 11, Suppl. 2, 1982), ωB97M-V in SMD hydrates a lone HF 14 kJ/mol (43%) too weakly, and a water 4 kJ/mol (16%) too strongly, which by itself makes the side with HF too high.", "smiles": "F + [GeH3][Ge]([GeH3])([GeH3])[GeH3] >> [F][Ge]([GeH3])([GeH3])[GeH3] + [GeH4]", "free_energy_at_25_C_kJ_per_mol": {"ωB97M-V": -11.3, "PBE0-D3(BJ)": 4.4, "r²SCAN-D4": -10.9, "LC-ωPBE-D3(BJ)": -2.8, "ωB97M-V in C-PCM": -5.8}, "energy_without_thermal_terms_by_ωB97M-V_kJ_per_mol": 2.6}, "other_saddles_or_held_points": {"about": "These are the structures' own B3LYP-D4 energies, with no thermal terms, above the reactants' complex. None is on the paths above.", "list": [{"between": ["intermediate 1", "a side reaction's product"], "is_a_saddle": true, "energy_kJ_per_mol": 152.7, "changing_bonds_ang": ["Ge–F 2.12", "Ge–O 2.09", "Ge–H 1.83", "O–H 1.28"]}]}, "starts_in_the_search": 8826, "series": ["Ge–GeH₃, with H or GeH₃ on the centre, in which what changes is the number of GeH₃ groups on the centre", "Ge–GeH₃, with OH or GeH₃ on the centre, in which what changes is the number of GeH₃ groups on the centre", "Ge–GeH₃, with F or GeH₃ on the centre, in which what changes is the number of GeH₃ groups on the centre", "Ge–GeH₃, with GeH₃ or OGeH₃ on the centre, in which what changes is the number of OGeH₃ groups on the centre", "Ge(GeH₃)₃–GeH₃ with each etchant"], "structures_ang": {"the separate cluster": ["Ge 1.900 -1.438 0.512", "Ge -0.003 -0.001 0.003", "Ge -2.070 -1.262 0.287", "Ge 0.167 0.778 -2.301", "Ge 0.001 1.920 1.503", "H 1.839 -1.941 1.971", "H 1.923 -2.671 -0.418", "H 3.230 -0.673 0.327", "H -2.196 -1.788 1.734", "H -2.112 -2.474 -0.669", "H -3.300 -0.376 -0.009", "H 0.114 -0.409 -3.287", "H -0.993 1.739 -2.645", "H 1.496 1.531 -2.528", "H 1.305 2.733 1.352", "H -1.187 2.859 1.193", "H -0.115 1.471 2.976"], "the reactants' complex": ["Ge 2.096 -0.466 2.354", "Ge 1.538 -0.102 0.008", "Ge 3.582 0.502 -1.181", "Ge 0.681 -2.166 -0.969", "Ge -0.022 1.764 -0.175", "F -3.504 -0.415 0.034", "O -4.029 2.116 0.227", "O -1.980 -1.052 2.033", "O -2.488 -0.618 -2.339", "H 3.076 -1.649 2.507", "H 0.834 -0.780 3.187", "H 2.764 0.789 2.957", "H 4.205 1.785 -0.586", "H 4.633 -0.626 -1.087", "H 3.298 0.762 -2.677", "H 0.471 -2.003 -2.489", "H -0.652 -2.605 -0.334", "H 1.711 -3.298 -0.752", "H -1.088 1.724 0.939", "H 0.750 3.096 -0.041", "H -0.742 1.771 -1.540", "H -3.163 2.525 0.372", "H -3.828 1.140 0.157", "H -2.544 -0.800 1.249", "H -1.108 -0.672 1.847", "H -1.625 -0.182 -2.284", "H -2.865 -0.542 -1.417"], "saddle 1": ["Ge -0.074 -0.658 -2.125", "Ge 1.310 0.053 -0.236", "Ge 3.002 1.713 -0.865", "Ge 0.531 0.287 2.071", "Ge -1.297 2.494 -0.439", "F 2.382 -1.473 -0.042", "O -1.882 -2.789 0.742", "O 0.797 -3.387 1.243", "O -3.044 -0.299 0.494", "H -0.281 0.532 -3.081", "H 0.724 -1.752 -2.873", "H -1.435 -1.233 -1.711", "H 3.077 2.846 0.177", "H 4.378 1.012 -0.933", "H 2.690 2.319 -2.246", "H 0.374 1.779 2.417", "H -0.786 -0.452 2.345", "H 1.638 -0.310 2.972", "H -1.795 3.251 -1.757", "H 0.243 2.866 -0.665", "H -1.564 3.718 0.556", "H -2.136 -3.234 -0.080", "H -2.246 -1.874 0.651", "H 1.375 -2.750 0.783", "H -0.120 -3.096 1.039", "H -3.398 -0.019 1.352", "H -2.464 0.459 0.211"], "intermediate 1": ["Ge 1.505 -1.301 -1.024", "Ge 1.089 0.618 0.437", "Ge 2.514 0.713 2.424", "Ge -1.068 1.753 0.644", "Ge -1.026 -2.025 1.875", "F 1.954 1.935 -0.641", "O 0.723 1.657 -3.124", "O -1.778 0.481 -2.646", "O -2.421 -1.829 -1.261", "H 2.770 -0.986 -1.852", "H 0.346 -1.594 -1.989", "H 1.776 -2.554 -0.168", "H 3.646 1.744 2.222", "H 3.146 -0.666 2.698", "H 1.682 1.128 3.655", "H -2.252 0.776 0.538", "H -1.121 2.443 2.024", "H -1.195 2.833 -0.449", "H -1.681 -1.340 3.168", "H 0.104 -0.860 1.753", "H -0.053 -2.979 2.718", "H -0.116 1.208 -2.882", "H 1.181 1.810 -2.274", "H -2.339 1.172 -2.264", "H -1.974 -0.325 -2.110", "H -3.379 -1.862 -1.114", "H -2.032 -1.950 -0.357"], "saddle 2": ["Ge 0.859 -1.463 -1.192", "Ge 0.056 -0.259 0.770", "Ge -2.225 -0.559 1.574", "Ge 1.544 1.265 1.955", "Ge -2.812 0.349 -2.361", "F 0.671 -1.837 1.912", "O 1.789 2.195 -1.719", "O 3.303 -2.110 1.785", "O -0.541 1.384 -0.519", "H 2.399 -1.572 -1.146", "H 0.289 -2.898 -1.183", "H 0.462 -0.787 -2.519", "H -2.220 -1.063 3.034", "H -3.008 0.770 1.519", "H -2.979 -1.596 0.714", "H 1.879 0.736 3.366", "H 2.869 1.443 1.180", "H 0.890 2.657 2.096", "H -2.833 0.762 -3.882", "H -4.308 0.660 -1.971", "H -2.886 -1.218 -2.501", "H 2.460 2.035 -1.039", "H 0.941 1.919 -1.290", "H 3.496 -1.900 0.859", "H 2.320 -2.023 1.849", "H -1.481 1.001 -1.288", "H -0.933 2.107 -0.003"], "the products' complex": ["Ge 0.871 -0.819 -1.379", "Ge 0.081 0.432 0.550", "Ge -2.125 -0.064 1.444", "Ge 1.780 1.054 2.181", "Ge -3.222 -0.766 -2.421", "F 0.462 -1.687 1.619", "O 2.257 2.852 -1.226", "O 2.690 -2.887 1.314", "O -0.203 2.108 -0.360", "H 2.375 -1.141 -1.231", "H 0.115 -2.154 -1.528", "H 0.692 -0.019 -2.690", "H -2.066 -0.204 2.982", "H -3.144 1.053 1.114", "H -2.676 -1.386 0.868", "H 1.343 0.690 3.617", "H 3.113 0.327 1.897", "H 2.069 2.576 2.154", "H -3.318 -0.577 -3.946", "H -4.606 -0.526 -1.791", "H -2.762 -2.201 -2.113", "H 2.834 2.664 -0.472", "H 1.348 2.612 -0.903", "H 3.044 -2.541 0.482", "H 1.812 -2.406 1.428", "H -2.213 0.236 -1.842", "H -0.553 2.774 0.252"]}, "run_times": ["search by a learned potential (OrbMol-v2) plus a model of solvation (27 atoms): 958 s on 32 vCPUs (AMD EPYC).", "convergence of saddles, with the descents to their ends, by B3LYP-D4 in C-PCM water, in PySCF, 5 runs (27 atoms): 843 to 1,695 s each on 16 vCPUs (AMD EPYC).", "relaxation of the lowest candidates by B3LYP-D4 in C-PCM water, in PySCF, 4 runs (27 atoms): 254 to 877 s each on 16 vCPUs (AMD EPYC).", "vibrations by B3LYP-D4 in C-PCM water, in PySCF, 5 runs (27 atoms): 778 to 1,536 s each on 32 vCPUs (AMD EPYC, Intel Xeon).", "search by a learned potential (OrbMol-v2) plus a model of solvation, 3 runs (10 to 17 atoms): 25 to 170 s each on 16 vCPUs (AMD EPYC, Intel Xeon).", "relaxation of the lowest candidates by B3LYP-D4 in C-PCM water, in PySCF, 2 runs (14 to 17 atoms): 65 to 110 s each on 8 vCPUs (AMD EPYC).", "vibrations by B3LYP-D4 in C-PCM water, in PySCF, 2 runs (14 to 17 atoms): 234 to 482 s each on 16 vCPUs (AMD EPYC, Intel Xeon).", "relaxation of the lowest candidates by B3LYP-D4 in C-PCM water, in PySCF, 3 runs (2 to 10 atoms): 12 to 149 s each on 4 vCPUs (AMD EPYC, Intel Xeon).", "vibrations by B3LYP-D4 in C-PCM water, in PySCF, 3 runs (2 to 10 atoms): 7 to 75 s each on 4 vCPUs (AMD EPYC, Intel Xeon).", "search by a learned potential (OrbMol-v2) plus a model of solvation, 2 runs (2 to 5 atoms): 11 to 15 s each on 4 vCPUs (AMD EPYC).", "def2-TZVPD single points in PySCF, in four functionals in SMD water, and in ωB97M-V also in C-PCM and a vacuum, 5 runs (27 atoms): 552 to 768 s each on 8 vCPUs (AMD EPYC, Intel Xeon).", "def2-TZVPD single points in PySCF, in four functionals in SMD water, and in ωB97M-V also in C-PCM and a vacuum, 5 runs (2 to 17 atoms): 11 to 311 s each on 4 vCPUs (AMD EPYC, Intel Xeon)."]}